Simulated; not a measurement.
{"material": "amorphous SiO₂/largely crystalline HfO₂ with an oxide layer of Hg, at 3.6×10¹⁴ cations/cm²", "family": "thinner and thicker dipole layers between amorphous silica and largely crystalline hafnia", "design": {"dopant": "Hg", "codopant": null, "share": 50, "cations": 4}, "added_cations_1e14_per_cm2": {"Hg": 3.63}, "method": "Learned potentials made this structure. NEP89 quenched the two films, and PET-MAD relaxed them, and then, with every mass set to 25 u, melted the middle of the stack at 5000 K, held it at 3200 K for 4.5 ps, cooled it to 1400 K in 9 ps and then to 100 K, and relaxed it. r²SCAN at 500 eV (PAW, Γ point, dipole correction) then relaxed it for up to 12 steps, towards 0.12 eV/Å. Atoms tagged 0 stayed where the potentials put them, and those tagged 2 moved as one body. The undoped stacks' and crystalline oxides' values were calculated beforehand in the DFT code, with the same PAW files. A threshold shift is the vacuum step of a blank, which is the same stack with a layer of HfO₂, less this stack's. The blank's layer has as many cations as this one. What HSE06 adds to the blank is taken from a blank with eight. No cell was tested for whether bonds still join the silica to the hafnia.", "check_against_measurements": "At this dose the method failed its check. With La, Al and Y, mean shifts from the blank were 0.165 V off, where predicting no shift gives 0.166, though the three came out in the measured order. From the stack with no layer, which wasn't the check's zero, they were 0.05 V off. The measured values were interpolated or scaled from other doses, and the other elements and quantities are unchecked at this one. No measured shift was compared for Hg.", "limits": "There is no silicon channel, gate metal or fixed charge, and the layer was put at the interface by hand. The potentials have no explicit long-range electrostatics. PET-MAD's energies favour large dipoles more than r²SCAN's do, so it probably exaggerates differences between layers. The slab's free faces can set its gap. The melt's height is fixed by an assumed volume for each oxide, which the added thickness mostly repeats.", "note": "This is one small glass. Its step scatters from glass to glass by 0.6 to 1.2 V, depending on the layer, so only the mean of many is a prediction. A state's shares are as the DFT code divides it among the atoms, and another division would give other shares.", "zero_of_the_shifts": "The blank only adds HfO₂ to HfO₂, which should shift nothing, yet its vacuum step lies 0.21 ± 0.05 V from that of the stack with no layer, for an unknown cause. So the zero of these shifts is unsure by about that much, and those from the blank were mostly more negative than the measured ones.", "threshold_shift_of_all_cells_V": {"mean": -0.625, "standard_error": 0.087, "cells": 96, "mean_from_the_stack_with_no_layer": -0.365}, "left_out_of_the_mean_because": "the gap was under 0.2 eV", "r2SCAN": {"vacuum_step_hafnia_less_silica_eV": -1.426, "slab_gap_eV": 0.104, "highest_filled_state_shares": {"Si": 0.01, "O": 0.84, "Hf": 0.03, "Hg": 0.12}, "lowest_empty_state_shares": {"Si": 0.0, "O": 0.81, "Hf": 0.03, "Hg": 0.15}, "threshold_shift_V": 0.245, "largest_force_left_eV_per_angstrom": 0.107, "dopants": {"Hg": {"effective_coordination_number": 2.5, "oxygen_bond_angstrom": 2.212, "share_of_its_oxygens_on_Si": 0.09, "share_of_its_oxygens_on_Hf": 0.91}}, "Si_O_Si_bridges": 44, "oxygens_on_one_Si": 8, "O_O_bonds": 0}, "structure_from_the_learned_potentials": {"cell_angstrom": [10.5, 10.5, 28.0], "elements": "Si Si O O O Si O Si Si O O Si O O Si O O O O O O Si O O Si Si Si Si O O O Si O O O O Si O Si O O O O O Si O O O Si O O Si O Si O O Si O O O Si O Si O O O O O Si O Si O O O O Hf O Hf O Hf O O Hf O Hf Hf O O Hf O O O Hf O Hf O Hf O O O Hf O Hf O Hf Hf O Hf O O O O O O O O O O O O Hf O O O O Hf Hf O O Hf O O O Hf Hf Hf O Hf O O Hf O O O O O Hg Hg O Hg O Hg", "tags": "01101100010001111011011010111101100111011111110010010011101000001100010021211111222212222112121221111122111221211121212122121212122221222111221111111111", "positions_angstrom": [[5.265, 9.789, 6.305], [7.656, 5.692, 9.396], [2.734, 7.656, 15.834], [4.364, 3.748, 6.71], [8.658, 4.992, 10.484], [4.114, 6.862, 15.642], [2.082, 4.79, 7.361], [4.171, 7.804, 8.319], [0.012, 1.104, 7.032], [3.56, 9.864, 11.98], [4.382, 6.175, 8.038], [0.307, 8.926, 6.041], [2.952, 1.602, 7.515], [9.752, 2.469, 10.836], [9.161, 8.748, 11.376], [4.276, 6.199, 14.195], [6.55, 5.863, 12.904], [5.263, 8.869, 7.683], [0.917, 6.258, 13.7], [9.251, 10.371, 11.4], [6.665, 4.502, 8.831], [3.756, 8.316, 11.485], [1.761, 2.915, 9.272], [0.81, 10.486, 6.144], [10.159, 1.181, 11.799], [8.231, 9.89, 6.278], [1.135, 7.722, 13.034], [6.578, 7.128, 11.864], [4.46, 4.113, 12.912], [1.229, 0.774, 11.555], [0.596, 0.721, 8.53], [5.377, 5.088, 13.807], [1.563, 3.733, 14.3], [3.448, 6.298, 5.67], [4.139, 8.991, 5.379], [7.791, 8.195, 12.085], [2.815, 0.653, 11.394], [6.067, 2.882, 11.115], [2.056, 1.378, 8.848], [2.477, 7.57, 12.099], [9.229, 8.266, 9.842], [1.091, 9.0, 14.011], [6.696, 6.642, 10.309], [7.349, 4.982, 16.997], [10.015, 4.077, 10.506], [3.574, 1.966, 11.922], [1.498, 8.148, 5.25], [10.365, 4.466, 8.837], [0.552, 4.67, 13.453], [6.758, 9.815, 5.619], [2.825, 8.132, 7.46], [5.68, 3.547, 9.654], [8.307, 6.558, 8.13], [2.994, 7.885, 5.853], [3.893, 8.1, 9.875], [3.004, 0.517, 9.791], [4.514, 3.236, 11.625], [8.932, 0.849, 6.669], [10.383, 7.968, 12.034], [9.318, 9.075, 5.352], [3.603, 5.219, 6.93], [0.397, 2.699, 6.922], [4.455, 2.186, 7.317], [5.073, 0.924, 6.48], [4.247, 4.125, 10.248], [0.472, 4.517, 11.765], [5.297, 2.321, 8.716], [10.45, 8.149, 7.459], [1.056, 3.74, 8.031], [5.182, 7.893, 12.083], [9.045, 8.014, 8.289], [8.076, 9.159, 7.711], [2.115, 5.833, 22.69], [1.784, 6.956, 18.343], [9.11, 5.833, 22.687], [8.854, 8.768, 17.124], [7.215, 10.139, 17.18], [3.681, 5.898, 18.652], [0.46, 9.526, 16.992], [7.314, 1.087, 18.582], [9.104, 3.023, 22.746], [2.109, 0.582, 22.696], [0.362, 1.874, 22.324], [0.366, 0.621, 20.741], [1.914, 2.789, 16.119], [9.117, 9.712, 21.227], [9.115, 0.584, 22.698], [0.361, 3.347, 20.938], [3.863, 7.123, 22.323], [5.562, 4.922, 18.946], [8.192, 7.758, 15.593], [5.612, 8.272, 22.75], [7.663, 5.963, 18.6], [5.608, 0.582, 22.683], [2.297, 8.686, 17.494], [7.37, 0.615, 20.74], [2.113, 4.46, 21.219], [9.137, 4.654, 19.182], [2.194, 4.598, 19.143], [1.966, 1.882, 18.275], [5.71, 3.717, 16.988], [5.572, 10.159, 19.182], [9.108, 4.458, 21.221], [7.348, 5.869, 20.741], [0.384, 5.475, 18.487], [3.807, 1.101, 18.568], [9.535, 4.389, 14.04], [5.606, 4.462, 21.223], [2.115, 3.025, 22.747], [8.988, 10.164, 15.365], [2.113, 8.275, 22.749], [0.25, 1.573, 16.418], [2.301, 1.059, 15.004], [7.19, 2.316, 16.799], [7.367, 8.593, 20.938], [9.159, 1.871, 18.672], [5.608, 5.83, 22.701], [9.173, 9.827, 19.032], [3.85, 0.613, 20.735], [0.566, 4.266, 16.91], [5.613, 9.704, 21.22], [5.605, 3.023, 22.747], [4.127, 7.815, 18.393], [3.864, 8.589, 20.93], [9.495, 6.899, 17.946], [3.858, 1.873, 22.317], [0.347, 0.177, 14.853], [3.86, 3.337, 20.922], [5.55, 2.182, 18.651], [7.362, 7.122, 22.325], [0.366, 8.593, 20.928], [0.367, 5.87, 20.736], [7.355, 3.343, 20.928], [0.264, 0.712, 18.469], [0.365, 7.126, 22.319], [2.114, 9.711, 21.221], [3.867, 5.866, 20.739], [5.598, 8.905, 17.528], [3.863, 10.168, 17.141], [5.313, 7.921, 15.828], [7.358, 1.876, 22.319], [9.118, 8.273, 22.75], [3.867, 2.714, 16.761], [5.939, 4.193, 14.992], [10.074, 1.348, 13.391], [2.088, 9.957, 19.13], [4.417, 0.657, 14.713], [9.076, 3.269, 16.393], [7.115, 7.815, 18.219], [8.698, 6.062, 14.792], [4.197, 5.573, 16.714], [7.002, 0.209, 14.773]]}, "structure_after_r2SCAN": {"cell_angstrom": [10.5, 10.5, 28.0], "elements": "Si Si O O O Si O Si Si O O Si O O Si O O O O O O Si O O Si Si Si Si O O O Si O O O O Si O Si O O O O O Si O O O Si O O Si O Si O O Si O O O Si O Si O O O O O Si O Si O O O O Hf O Hf O Hf O O Hf O Hf Hf O O Hf O O O Hf O Hf O Hf O O O Hf O Hf O Hf Hf O Hf O O O O O O O O O O O O Hf O O O O Hf Hf O O Hf O O O Hf Hf Hf O Hf O O Hf O O O O O Hg Hg O Hg O Hg", "tags": "01101100010001111011011010111101100111011111110010010011101000001100010021211111222212222112121221111122111221211121212122121212122221222111221111111111", "positions_angstrom": [[5.265, 9.789, 6.305], [7.634, 5.716, 9.379], [2.919, 8.169, 15.742], [4.364, 3.748, 6.71], [8.647, 5.072, 10.482], [4.28, 7.342, 15.527], [2.082, 4.79, 7.361], [4.171, 7.804, 8.319], [0.012, 1.104, 7.032], [3.662, 10.066, 11.997], [4.382, 6.175, 8.038], [0.307, 8.926, 6.041], [2.952, 1.602, 7.515], [9.802, 2.61, 10.832], [9.242, 8.904, 11.317], [4.387, 6.572, 14.128], [6.616, 6.066, 12.836], [5.263, 8.869, 7.683], [0.973, 6.571, 13.682], [9.268, 10.529, 11.355], [6.665, 4.502, 8.831], [3.852, 8.524, 11.457], [1.766, 2.918, 9.268], [0.81, 10.486, 6.144], [10.18, 1.327, 11.772], [8.231, 9.89, 6.278], [1.24, 8.024, 13.012], [6.658, 7.305, 11.773], [4.469, 4.389, 12.878], [1.256, 0.886, 11.622], [0.596, 0.721, 8.53], [5.41, 5.385, 13.728], [1.58, 4.086, 14.217], [3.448, 6.298, 5.67], [4.139, 8.991, 5.379], [7.913, 8.298, 12.057], [2.845, 0.819, 11.422], [6.026, 2.98, 11.147], [2.056, 1.378, 8.848], [2.601, 7.797, 12.146], [9.264, 8.328, 9.827], [1.163, 9.324, 13.98], [6.709, 6.745, 10.249], [7.629, 5.402, 16.848], [10.029, 4.205, 10.483], [3.531, 2.174, 11.967], [1.498, 8.148, 5.25], [10.365, 4.466, 8.837], [0.566, 5.008, 13.348], [6.758, 9.815, 5.619], [2.825, 8.132, 7.46], [5.659, 3.561, 9.641], [8.307, 6.558, 8.13], [2.994, 7.885, 5.853], [3.896, 8.18, 9.867], [3.02, 0.598, 9.836], [4.497, 3.424, 11.634], [8.932, 0.849, 6.669], [10.531, 8.251, 11.971], [9.318, 9.075, 5.352], [3.603, 5.219, 6.93], [0.397, 2.699, 6.922], [4.455, 2.186, 7.317], [5.073, 0.924, 6.48], [4.235, 4.205, 10.204], [0.509, 4.75, 11.692], [5.297, 2.321, 8.716], [10.45, 8.149, 7.459], [1.056, 3.74, 8.031], [5.312, 8.146, 12.0], [9.045, 8.014, 8.289], [8.076, 9.159, 7.711], [2.248, 6.457, 22.579], [1.912, 7.552, 18.232], [9.243, 6.457, 22.576], [8.967, 9.294, 17.088], [7.358, 10.71, 17.047], [3.802, 6.525, 18.567], [0.564, 10.094, 16.886], [7.42, 1.609, 18.516], [9.236, 3.647, 22.635], [2.242, 1.206, 22.585], [0.494, 2.498, 22.213], [0.498, 1.245, 20.63], [1.981, 3.242, 16.002], [9.25, 10.336, 21.116], [9.248, 1.208, 22.587], [0.494, 3.971, 20.827], [3.995, 7.747, 22.211], [5.745, 5.535, 18.799], [8.239, 8.168, 15.545], [5.745, 8.896, 22.638], [7.753, 6.508, 18.504], [5.741, 1.206, 22.572], [2.446, 9.26, 17.36], [7.503, 1.239, 20.629], [2.246, 5.084, 21.108], [9.256, 5.256, 19.067], [2.326, 5.198, 19.008], [2.032, 2.422, 18.086], [5.747, 4.241, 16.932], [5.706, 10.742, 19.039], [9.241, 5.082, 21.11], [7.481, 6.493, 20.629], [0.518, 6.076, 18.422], [3.905, 1.653, 18.446], [9.536, 4.804, 13.906], [5.738, 5.086, 21.112], [2.248, 3.649, 22.636], [9.052, 10.334, 15.17], [2.245, 8.899, 22.637], [0.174, 2.115, 16.277], [2.319, 1.452, 14.987], [7.354, 2.868, 16.742], [7.5, 9.217, 20.826], [9.269, 2.429, 18.616], [5.741, 6.454, 22.59], [9.277, 10.383, 18.903], [3.983, 1.237, 20.624], [0.602, 4.765, 16.842], [5.746, 10.328, 21.108], [5.738, 3.647, 22.636], [4.25, 8.425, 18.271], [3.996, 9.213, 20.818], [9.606, 7.463, 17.836], [3.99, 2.497, 22.205], [0.442, 0.518, 14.796], [3.992, 3.961, 20.811], [5.659, 2.749, 18.519], [7.495, 7.746, 22.213], [0.498, 9.217, 20.816], [0.5, 6.494, 20.624], [7.488, 3.967, 20.817], [0.373, 1.261, 18.42], [0.498, 7.75, 22.207], [2.247, 10.335, 21.11], [4.0, 6.49, 20.627], [5.724, 9.485, 17.376], [4.002, 10.732, 17.008], [5.486, 8.393, 15.719], [7.491, 2.5, 22.207], [9.25, 8.897, 22.639], [3.949, 3.228, 16.655], [5.97, 4.555, 14.961], [10.047, 1.579, 13.355], [2.228, 10.55, 18.992], [4.485, 1.106, 14.568], [9.19, 3.822, 16.544], [7.232, 8.367, 18.101], [8.808, 6.505, 14.669], [4.374, 6.096, 16.656], [7.063, 0.551, 14.525]]}, "run_times": ["melt and quench of 2 cells with the learned potential PET-MAD, 64 runs (152 atoms): 1,968 to 5,319 s each on 4 vCPUs (AMD EPYC, Intel Xeon).", "r²SCAN relaxation, 122 runs (152 atoms): 125 to 1,780 s each on 16 vCPUs (AMD EPYC, Intel Xeon).", "HSE06 single point, 4 runs (152 atoms): 335 to 426 s each on 16 vCPUs (AMD EPYC)."]}